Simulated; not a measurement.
{"formula": "CuCoMnTe3", "space_group": "P2_1/m", "property": "relaxed structure and formation energy", "method": {"name": "r²SCAN+rVV10", "program": "dft", "known_error": "On layered crystals in our tests, it missed measured formation enthalpies by 0.08 eV per atom and volumes by 1.9% on average. Its competing phases and elements may have used any of our builds. Put on one zero, their energies agreed within 0.13 meV per atom in nine of ten, but about one magnetic run in fifty ended in another state."}, "notes": ["The values with spin–orbit coupling rest on a further run, with no atom moved and the spins started along c. All the others leave it out.", "The hull is built from a list of measured and predicted phases of these elements, in the same method. Most of those were relaxed by a learned potential and then loosely by DFT, which in a few left the potential's cell as it was.", "In our tests the cohesive energies of 22 transition metals missed by 0.4 eV per atom on average, and a compound carries its elements' errors in proportion.", "The states at the Fermi level are averaged over about 0.1 eV.", "A label such as Te1 counts that element's sites, in the structure's order.", "Our list of phases has no other structure of this formula, so none was compared.", "r²SCAN+rVV10 can give a metal moments that are too large, or that the real one lacks, and can choose the wrong order."], "values": {"formation_energy_eV_per_atom": -0.215, "energy_above_hull_meV_per_atom": 78, "cohesive_energy_eV_per_atom": 3.56, "band_gap_eV": 0.0, "states_at_fermi_level_per_eV_per_atom": 0.3, "unenhanced_sommerfeld_coefficient_mJ_per_K2_per_mol_of_atoms": 0.72, "density_g_per_cm3": 6.55, "volume_Å3_per_atom": 23.67, "magnetic_order": "ferrimagnetic", "kind_of_order_is_decided_in_this_method": true, "net_moment_μB_per_formula_unit": 1.67, "formation_energy_with_spin_orbit_eV_per_atom": -0.211, "band_gap_with_spin_orbit_eV": 0.0, "states_at_fermi_level_with_spin_orbit_per_eV_per_atom": 0.32, "dimensions_of_bonding": 2, "is_polar": false, "nearest_neighbours_Å": {"Co–Co": 2.51, "Co–Te": 2.52, "Cu–Te": 2.58, "Mn–Te": 2.68}, "neighbours": {"Cu": "4 Te (2 at 2.58, 1 at 2.60 and 1 at 2.61 Å), 2 Cu at 2.64 Å and 2 Mn at 2.97 Å [CuTe₄ tetrahedron, angles 94 to 119°]", "Co": "2 Co at 2.51 Å, 4 Te (1 at 2.52, 2 at 2.56 and 1 at 2.63 Å) and 3 Mn (1 at 2.73 and 2 at 2.81 Å) [CoTe₄ tetrahedron, angles 95 to 122°]", "Mn": "5 Te (1 at 2.68, 2 at 2.75 and 2 at 2.89 Å), 3 Co (1 at 2.73 and 2 at 2.81 Å) and 2 Cu at 2.97 Å", "Te1": "3 Cu (2 at 2.58 and 1 at 2.60 Å) and 1 Mn at 2.68 Å", "Te2": "3 Co (2 at 2.56 and 1 at 2.63 Å) and 2 Mn at 2.89 Å", "Te3": "1 Co at 2.52 Å, 1 Cu at 2.61 Å and 2 Mn at 2.75 Å"}, "shortest_distances_of_other_pairs_Å": {"Mn–Mn": 3.79}, "lowest_mixture_of_other_formulas": [{"formula": "CuCo2Te4", "space_group": "Fd-3m", "share_of_atoms": 0.583, "formation_energy_eV_per_atom": -0.178, "structure_is_by_analogy": true}, {"formula": "MnTe", "space_group": "P4/nmm", "share_of_atoms": 0.333, "formation_energy_eV_per_atom": -0.568, "structure_is_from": "our own calculations"}, {"formula": "Cu", "share_of_atoms": 0.083}], "energy_above_that_mixture_meV_per_atom": 78}, "structure": {"cell": {"a": 7.623, "b": 3.786, "c": 10.237, "beta": 105.97}, "sites": [["Cu", "2e", 0.087, 0.25, 0.0828], ["Co", "2e", 0.5378, 0.25, 0.4319], ["Mn", "2e", 0.7212, 0.25, 0.7021], ["Te", "2e", 0.0795, 0.25, 0.8275], ["Te", "2e", 0.2284, 0.25, 0.4982], ["Te", "2e", 0.4425, 0.25, 0.1758]], "relaxed_in": "r²SCAN+rVV10", "before_relaxation": {"source": "a calculated one from the Open Quantum Materials Database", "space_group": "P2_1/m", "cell": {"a": 7.447, "b": 3.781, "c": 10.158, "beta": 107.05}, "sites": [["Cu", "2e", 0.0932, 0.25, 0.0845], ["Co", "2e", 0.5419, 0.25, 0.4321], ["Mn", "2e", 0.7028, 0.25, 0.6998], ["Te", "2e", 0.0758, 0.25, 0.821], ["Te", "2e", 0.23, 0.25, 0.4936], ["Te", "2e", 0.458, 0.25, 0.1774]]}}, "notes_on_the_results": {"notes": ["DFT reaches this structure both by itself and after a learned potential has taken the relaxation's first steps. No distortion of lower symmetry was looked for, except any that an order of spins or orbitals brings, so the crystal may be unstable against one.", "Through its 4 Te, Cu shares edges with 2 Cu and 2 Mn, and corners with 2 Cu (Cu–Te–Cu 94°), 1 Co and 1 Mn. Through its 4 Te, Co shares edges with 2 Co and 3 Mn, and corners with 1 Cu, 2 Co (Co–Te–Co 95°) and 2 Mn. Through its 5 Te, Mn shares edges with 2 Cu, 3 Co and 2 Mn, and corners with 1 Cu and 2 Co.", "The strongest bonds, judged by their lengths, form layers, and the shortest contact between those is Te–Te at 3.84 Å.", "The formation energy is relative to fcc Cu, ferromagnetic fcc Co (lower in r²SCAN+rVV10 than its usual form), antiferromagnetic δ-Mn (lower in r²SCAN+rVV10 than its usual form) and trigonal Te.", "The MnTe in the mixture lies 12 meV per atom below its usual form, which is in space group P6_3/mmc (COD 1537607)."]}, "run_times": {"relaxation_and_ground_state": ["The learned potential PET-OMat, first guess at the structure, which DFT may not use (12 atoms): 10 s on 4 vCPUs (AMD EPYC).", "r²SCAN+rVV10 single point, 2 runs (12 atoms, 36 k-points, spin-polarised): 26 to 35 s each on 4 vCPUs (AMD EPYC).", "r²SCAN+rVV10 single point, 57 runs (spin-polarised, light settings): from 13 s (12 atoms, 168 k-points) to 2.7 min (24 atoms, 100 k-points) on 16 vCPUs (AMD EPYC), summing to 41 min.", "r²SCAN+rVV10 relaxation, 19 runs (spin-polarised): from 22 s (12 atoms, 60 k-points, 6 steps) to 2.8 min (24 atoms, 72 k-points, 9 steps) on 16 vCPUs (AMD EPYC), summing to 25 min.", "r²SCAN+rVV10 single point (12 atoms, 36 k-points, spin-polarised): 10 min on 4 vCPUs (AMD EPYC).", "r²SCAN+rVV10 single point, 10 runs (spin-polarised, light settings): from 37 s (12 atoms, 140 k-points) to 77 s (24 atoms, 84 k-points) on 16 vCPUs (AMD EPYC), summing to 9.3 min.", "r²SCAN+rVV10 single point with band energies (12 atoms, 336 k-points, bands at 234 k-points, spin-polarised): 83 s on 16 vCPUs (AMD EPYC).", "r²SCAN+rVV10 single point with density of states (12 atoms, 70 k-points, 560-point k-mesh for the density of states, spin-polarised): 29 s on 16 vCPUs (AMD EPYC).", "r²SCAN+rVV10+SOC single point with density of states (12 atoms, 70 k-points, 560-point k-mesh for the density of states): 82 s on 16 vCPUs (AMD EPYC).", "Together these used 22 vCPU-hours."]}}